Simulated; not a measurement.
{"film": "amorphous In₂O₃", "guest": "Na", "method": "Plane-wave PAW DFT in our DFT code, at Γ, in fixed periodic cells with one added atom of the guest. Many starts were proposed by a learned potential, and r²SCAN found every structure here, with a cutoff of 330 eV, coarse grids and a held total spin. Energies are single points at those structures, with a free spin and the program's search for lower electronic states, in r²SCAN, r²SCAN+rVV10 and PBEsol at 570 eV, and in HSE06 and DD-PBE0 at 510 eV. (The cutoffs are smooth, and the program's warnings quote their upper ends, 10% higher.) Another method may prefer another site, spin or path than r²SCAN's. DD-PBE0 is PBE0 with 1/ε∞ of exact exchange, here 0.23. A full shell with a wide gap was tested for a magnetic state only in r²SCAN. There is no spin–orbit coupling, and no thermal or zero-point term. A cell's highest filled and lowest empty Kohn–Sham levels are given where they lie at the guest, shifted for its images, which can put them outside the gap.", "cells": "The film is modelled by 6 periodic cells, with no surface, which were chosen from 8 for a low energy and a wide gap. First the learned potential PET-MAD-S 1.6 quenched them from the melt at a median rate of about 60 K/ps, with springs to keep hot anions from pairing. r²SCAN, in an earlier build of our DFT code, then aged each by keeping whichever of over 100 local disturbances lowered it, and r²SCAN+rVV10 relaxed it to zero stress. This record uses 2 of them.", "check_against_measurements": "We found no measured energy of solution or charge level to check these against. Ten ions' bonds in silica, two silicate glasses and As₂Se₃ were a mean of 3.7% from those in X-ray absorption, and mostly too long, which missed our mark of 3%. The measured ions have compensating charges nearby, which these lack, and six are in a glass of another composition.", "known_errors": "Cells scatter by a median 0.14 eV, and in 10 trials another seed's first search moved the stablest energy by a mean of 0.15 eV (each about 6% of a typical one), and at worst by 0.65 eV. In cells four times as large, 9 energies at charge +1 moved by a mean of 0.02 eV (about 1%), 16 at +2 by 0.10 eV (2%), and 10 at higher charges by 0.25 eV (5%), and at worst by 0.53 eV. About a tenth of charged sites have a potential that is centred away from the guest, and can be further off. VASP's r²SCAN, at the same structures, differed from 21 energies of solution by a mean of 0.04 eV (1.5%). A search twice as hard found a site over 0.1 eV lower for 16 of 81 charges, and ended that much higher for 3. Real films have rarer and deeper sites, and other defects, than a few small cells do, and their density may differ.", "film_alone": {"atoms_in_a_cell": {"In": 42, "O": 63}, "density_g_per_cm3": 7.13, "r²SCAN_permittivity_at_Γ_as_a_median_of_three_cells": {"static": 15.25, "optical": 4.4}, "gap_at_Γ_eV": {"r²SCAN": 1.14, "r²SCAN+rVV10": 1.1, "PBEsol": 0.56, "HSE06": 2.1, "DD-PBE0": 2.64}}, "definitions": "An energy of solution is that of moving one atom from its own crystal (bcc Na, relaxed in each semilocal method on a dense mesh), or from the vacuum, to the lowest site found in a cell. Any electrons go to or from the middle of that method's gap. A real contact sets another Fermi level, and each eV higher adds the charge × 1 eV, so a negative energy needn't mean that the metal dissolves. A charge is the whole cell's, and needn't be the guest's oxidation state. Its images are corrected by Kumagai and Oba's scheme. Charges from 0 to +1 were tried. A learned potential relaxed over 100 starts in a cell, in its voids and its bonds, and at each charge r²SCAN relaxed the lowest few and some others. The guest replaces no atom, so a slow reaction with the film could end lower. A charge has values only if r²SCAN leaves no loose electron, hole or spin in the film in at least half of the cells, though the film's own bonds may take up or give a pair of electrons. A level under 0 or over the gap lies in a band. Two of the film's atoms count as bonded up to 0.33 Å over their covalent radii's sum, unless both are Si, Ge, B or P and they share two or more N, O or C neighbours. A bond is listed as broken or made only if their distance also changes by over 0.5 Å, and a metal's contacts with metals, Si or Ge aren't listed.", "stablest_charge_at_mid-gap": {"r²SCAN": "+1", "r²SCAN+rVV10": "+1", "PBEsol": "+1", "HSE06": "+1", "DD-PBE0": "+1"}, "its_mean_energy_of_solution_eV": {"from_its_crystal": {"r²SCAN": -2.43, "r²SCAN+rVV10": -2.58, "PBEsol": -2.4}, "from_the_free_atom": {"r²SCAN": -3.5, "r²SCAN+rVV10": -3.71, "PBEsol": -3.56, "HSE06": -3.53, "DD-PBE0": -3.54}}, "references'_moments_μB": {"the_free_atom": 1.0}, "methods_agree_on": {"the_sign_from_its_crystal": true, "the_sign_from_the_free_atom": true}, "by_charge": {"+1": {"mean_from_its_crystal_eV": {"r²SCAN": -2.43, "r²SCAN+rVV10": -2.58, "PBEsol": -2.4}, "mean_from_the_free_atom_eV": {"r²SCAN": -3.5, "r²SCAN+rVV10": -3.71, "PBEsol": -3.56, "HSE06": -3.53, "DD-PBE0": -3.54}, "r²SCAN_lowest_sites": {"cell 1": {"from_its_crystal_eV": -2.1, "charge_correction_in_that_eV": 0.11, "film's_bonds_changed": "none", "neighbours_Å": "O 2.18, O 2.23, O 2.39, O 2.51, O 2.59, In 2.73, O 2.88, In 2.91", "guest's_Bader_charge_e": 0.86, "cell's_moment_μB": 0, "atoms_within_3.6_Å_of_the_guest_xyz": "O 1.13 1.14 1.48; O 1.35 -1.76 0.20; O -2.19 -0.52 0.80; O 0.33 2.04 -1.41; O 0.58 -0.59 -2.45; In -1.03 0.74 -2.42; In -0.30 -2.67 1.00; O -1.59 2.16 1.03; In -1.20 0.48 2.61; In 2.04 2.10 -0.11; O 0.01 -1.29 2.65; In 2.38 -1.36 -1.61; O 3.27 0.41 -0.77; O -2.04 -1.15 -2.56; In 2.03 -0.07 2.88; O -2.58 1.87 -1.64"}, "cell 2": {"from_its_crystal_eV": -2.75, "charge_correction_in_that_eV": 0.11, "film's_bonds_changed": "none", "neighbours_Å": "O 2.17, O 2.20, O 2.20, O 2.23, O 2.62", "guest's_Bader_charge_e": 0.85, "cell's_moment_μB": 0, "atoms_within_3.6_Å_of_the_guest_xyz": "O 1.86 0.92 0.61; O -1.50 0.95 1.30; O 0.12 -1.18 -1.85; O 0.13 -1.91 1.14; O -0.39 1.92 -1.75; In -1.88 -1.08 1.78; In 1.38 2.46 -0.72; In -2.16 2.02 -0.48; O -2.47 -1.71 -0.23; In 1.07 -2.77 -0.74; In 0.43 0.50 -3.17; In -1.95 -1.37 -2.30; In 2.00 -1.55 2.17; O 2.73 -1.94 0.21; O 2.31 1.19 -2.18; In 3.32 -0.24 -0.87; O -3.06 0.36 -1.73"}}}}, "charges_with_no_value": {"0": "In r²SCAN an electron lies in the film, away from the guest, in most or all of the cells."}, "run_times": ["the guest's starting places, by geometry alone, 2 runs: 10 to 11 s each on 4 vCPUs (Intel Xeon).", "relaxations with a learned potential, and not DFT, 8 runs (106 atoms): 4 to 15 s each on one shared H100.", "relaxations at each charge, in r²SCAN at the searches' cutoff, in our DFT code, 2 runs (106 atoms): 326 to 599 s each on 8 vCPUs (AMD EPYC, Intel Xeon).", "single points in r²SCAN, then r²SCAN+rVV10, then PBEsol, with the search for lower states, in our DFT code, 4 runs (105 to 106 atoms): 98 to 301 s each on 8 vCPUs (AMD EPYC, Intel Xeon).", "single points in HSE06, then DD-PBE0, with the search for lower states, in our DFT code, 2 runs (105 atoms): 24 to 28 s each on one H200.", "single points in HSE06, then DD-PBE0, with the search for lower states, in our DFT code, 2 runs (106 atoms): 700 to 1,112 s each on 16 vCPUs (AMD EPYC, AMD EPYC 9755).", "relaxations of the film with the guest taken out, in r²SCAN at the searches' cutoff, in our DFT code, 2 runs (105 atoms): 55 to 190 s each on 4 vCPUs (AMD EPYC, Intel Xeon).", "the free atom in r²SCAN, in our DFT code (1 atoms): 24 s on 8 vCPUs (AMD EPYC).", "the free atom in r²SCAN+rVV10, in our DFT code (1 atoms): 30 s on 8 vCPUs (AMD EPYC).", "the free atom in PBEsol, in our DFT code (1 atoms): 10 s on 8 vCPUs (AMD EPYC).", "the free atom in HSE06, in our DFT code (1 atoms): 23 s on 8 vCPUs (AMD EPYC).", "the free atom in DD-PBE0, in our DFT code (1 atoms): 22 s on 8 vCPUs (AMD EPYC).", "the guest's own crystal, relaxed in r²SCAN, in our DFT code (1 atoms): 10 s on 8 vCPUs (AMD EPYC).", "the guest's own crystal, relaxed in r²SCAN+rVV10, in our DFT code (1 atoms): 10 s on 8 vCPUs (AMD EPYC).", "the guest's own crystal, relaxed in PBEsol, in our DFT code (1 atoms): 8 s on 8 vCPUs (AMD EPYC)."]}